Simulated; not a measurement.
{"formula": "NiAl", "space_group": "Pm-3m", "property": "relaxed structure and ground state", "method": {"name": "vdW-DF2", "program": "VASP 6.6.1", "in_general": "The crystal is relaxed with density functional theory in VASP, a plane-wave PAW code, using vdW-DF2, a nonlocal van der Waals functional, with spin. DFT starts from a learned potential's guess (PET-MAD or PET-OMat) where that lies near the starting structure, and from the starting structure too where the guess goes far. A few collinear magnetic orders are tried wherever a moment survives, and the relaxation keeps the starting symmetry unless such an order lowers it. All this is at 0 K, for perfectly ordered crystals, without zero-point energy, spin–orbit coupling or a Hubbard U. VASP gives the energies, forces and stresses, and our own optimiser moves the atoms and the cell, with the stress corrected for the finite cutoff."}, "structure": {"cell": {"a": 2.936}, "sites": [["Ni", "1a", 0, 0, 0], ["Al", "1b", 0.5, 0.5, 0.5]], "relaxed_in": "vdW-DF2", "starting_structure": "a measured one from the Crystallography Open Database", "before_relaxation": {"space_group": "Pm-3m", "cell": {"a": 2.881}, "sites": [["Ni", "1a", 0, 0, 0], ["Al", "1b", 0.5, 0.5, 0.5]]}}, "values": {"volume_Å3_per_atom": 12.66, "density_g_per_cm3": 5.62, "formation_energy_eV_per_atom": -0.633, "band_gap_eV": 0.0, "magnetic_order": "none"}, "measured": ["Measured at an unlisted temperature: a = 2.881 Å (Wyckoff, Crystal Structures, volume 1, 1963; COD 9008802). The relaxed volume is 5.8% larger."], "notes_on_the_results": {"notes": ["Relaxed NiAl: space group Pm-3m, 2 atoms in the primitive cell, 12.66 Å³ per atom, 5.62 g/cm³", "Neighbours: Ni has 8 Al at 2.54 Å and 6 Ni at 2.94 Å. Al has 8 Ni at 2.54 Å and 6 Al at 2.94 Å.", "Formation energy: −0.633 eV per atom, from ferromagnetic fcc Ni (space group Fm-3m) and fcc Al (space group Fm-3m).", "Magnetism: no moments. No lower state came from starting with parallel spins.", "Band gap (vdW-DF2): none, so it is a metal. The density of states at the Fermi level, averaged over about 0.1 eV, is 0.42 per eV per atom."]}, "run_times": {"this_calculation": ["VASP, vdW-DF2 single point, 4 runs (2 atoms, light settings): from 13 s (1,458 k-points) to 20 s (1,458 k-points, spin-polarised) on 16 vCPUs, summing to 63 s.", "The learned potential PET-OMat, finite-difference Hessian to precondition DFT's relaxation, 2 runs (2 atoms): 9 s each on 4 vCPUs (Intel Xeon).", "VASP, vdW-DF2 relaxation, 2 runs (2 atoms): 24 s (2,048 k-points, 2 steps) and 43 s (4,394 k-points, 3 steps) on 16 vCPUs (Intel Xeon).", "VASP, vdW-DF2 single point with band energies (2 atoms, 13×13×13 k-mesh, bands at 176 k-points): 20 s on 16 vCPUs (AMD EPYC).", "Together these used 41 vCPU-minutes."]}}